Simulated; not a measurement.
{"formula": "Cu2Ga2TeSe3", "space_group": "C2", "property": "spontaneous polarisation and its reversal", "method": {"name": "r²SCAN, with a search for a non-polar structure from which the Berry phase could be followed, at 0 K", "program": "The DFT code, with our own scripts for that search", "known_error": "The error of these figures isn't known, since our tests against measurement counted no such run."}, "notes": ["Of six far references that were found, DFT was given only the two that a learned potential, PET-OMat, chose after relaxing each itself. No value here is the potential's.", "The search can miss a real ferroelectric, as in our tests it did NaNO₂, which reverses by turning its groups.", "The values leave out spin–orbit coupling.", "The remaining notes are on the crystal's structure and ground state.", "r²SCAN puts Cu's and Ag's filled d levels too high, so such a compound's gap is typically 0.6 to 1.1 eV too narrow, and can close."], "caution": "Some of these results are doubtful; see the notes after them.", "values": {"spontaneous_polarisation_μC_per_cm2": null, "switching_barrier_upper_bound_meV_per_atom": null, "polar_well_depth_upper_bound_meV_per_atom": null, "ideal_switching_field_upper_bound_MV_per_cm": null}, "structure": {"cell": {"a": 12.648, "b": 5.708, "c": 5.725, "beta": 116.41}, "sites": [["Cu", "4c", 0.1316, 0, 0.8688], ["Ga", "4c", 0.1282, 0.5232, 0.388], ["Te", "2a", 0, 0.2506, 0], ["Se", "2b", 0, 0.7701, 0.5], ["Se", "4c", 0.2498, 0.2641, 0.7513]], "relaxed_in": "r²SCAN", "starting_structure": "a calculated one from the Open Quantum Materials Database"}, "ground_state": {"method": "r²SCAN", "program": "dft", "energy_above_hull_meV_per_atom": 14, "magnetic_order": "none"}, "notes_on_the_results": {"notes": ["This run failed a check, so its figures are only in these notes, as calculated, and aren't given as values. The non-polar structure that was found is so distant that, without a firm path to it, it says little of the polar well.", "No polarisation or barrier is given. The reference is a non-polar structure halfway to the reversed crystal, but it has no gap, or one under 0.15 eV, in r²SCAN (whose gaps are usually too narrow). Each atom is taken straight to a nearby place of its kind in the reversed copy, so routes on which a group turns far, and most on which layers slide, aren't tried.", "Relaxed with its symmetry held, the reference has space group Immm, and came out 518 meV per atom above the crystal.", "With its own axes and origin, it has a = 4.017 Å, b = 4.549 Å and c = 18.539 Å, with Cu at 4i (0, 0, 0.1089), Ga at 4j (0.5, 0, 0.3271), Te at 2b (0, 0.5, 0.5), Se at 2d (0.5, 0, 0.5) and Se at 4j (0.5, 0, 0.1872).", "Another reference, in space group Fmmm, lies 647 meV per atom above the crystal. It gives no polarisation, since it has no gap, or one under 0.15 eV, in r²SCAN (whose gaps are usually too narrow).", "The reference lies so high that it says little of how firmly the crystal is polar, and no depth is given for the polar well.", "The search found only far references, which take a large shear, or a shift of over 1.2 Å for some atom or 0.56 Å as a root mean square. A real crystal may well not switch by so long a route."]}, "run_times": {"this_property": ["The learned potential PET-OMat, screening of polarisation-switching paths (8 atoms, 6 paths): 27 s on 4 vCPUs (AMD EPYC).", "r²SCAN relaxation, 2 runs (8 atoms): 43 s (96 k-points, 11 steps) and 45 s (120 k-points, 17 steps) on 4 vCPUs (AMD EPYC).", "r²SCAN relaxation, 5 runs (8 atoms): from 10 s (189 k-points, 2 steps) to 27 s (400 k-points, 7 steps) on 16 vCPUs (AMD EPYC), summing to 98 s.", "r²SCAN single point (8 atoms, 512 k-points): 24 s on 4 vCPUs (AMD EPYC).", "Together these used 35 vCPU-minutes."]}}